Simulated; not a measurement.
{"formula": "Ir2CrGa", "space_group": "I4/mmm", "property": "Bader charges", "method": {"name": "r²SCAN, with Bader's analysis of the density", "program": "our DFT code", "known_error": "In our tests on over 100 crystals, our DFT code's and VASP's mean charges of an element differed by 0.01 e in the median, and by about 0.3 e at most, in perchlorates, where our DFT code's match a calculation with all the electrons."}, "notes": ["A Bader charge is not an oxidation state: in a salt it's usually smaller, and in an alloy it also counts how the atoms share the space.", "Our own script averages the atoms' charges, and gives any maximum of the density on a bond between two like atoms of a non-metal or metalloid to those atoms.", "Electrons between the atoms, as in an electride, count as an atom's unless the density has a maximum there.", "The values leave out spin–orbit coupling.", "The remaining notes are on the crystal's structure and ground state.", "r²SCAN can give a metal moments that are too large, or that the real one lacks, and can choose the wrong order."], "values": {"mean_charges_e": {"Ir": -0.91, "Cr": 1.1, "Ga": 0.73}, "mean_basin_volumes_Å3": {"Ir": 17.8, "Cr": 9.1, "Ga": 10.2}}, "structure": {"cell": {"a": 4.017, "c": 6.809}, "sites": [["Ir", "4d", 0, 0.5, 0.25], ["Cr", "2a", 0, 0, 0], ["Ga", "2b", 0, 0, 0.5]], "relaxed_in": "r²SCAN", "starting_structure": "a calculated one from the Alexandria database"}, "ground_state": {"method": "r²SCAN", "program": "our DFT code", "energy_above_hull_meV_per_atom": 0, "magnetic_order": "antiferromagnetic"}, "run_times": {"this_property": ["Our DFT code, r²SCAN single point with Bader charges (16 atoms, 1,152 k-points, spin-polarised): 81 s on 16 vCPUs (AMD EPYC)."]}}